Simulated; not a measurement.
{"material": "P-6m2 NbN(10-10) on P4₁2₁2 Ti₅Si₄(001)", "family": "joints between two conductors", "design": {"substrate": "Ti5Si4", "film": "NbN P-6m2", "fit": 1}, "method": "One abrupt interface between two stoichiometric slabs in vacuum, at 0 K, with the film strained to the substrate. Indices are on the axes of each space group's standard setting. Each crystal was relaxed beforehand in r²SCAN+rVV10 in VASP. The learned potential PET-MAD ranked its faces and endings, and with D3 chose the arrangement, and but for magnetic metals and some other magnets set the film's thinning and inner displacements and each slab's far face, which DFT holds as they are. r²SCAN+rVV10 in our DFT code (PAW, 480 eV, dipole correction) relaxed up to 6 Å on each side of the interface, and the same atoms of each slab alone, for up to three pairs of endings. The values are those of the pair with the highest work of separation less the cost of its two cuts, which is the potential's less what the bare slabs gain in DFT.", "check_against_measurements": {"summary": "The works were compared with published values for 30 pairs. The 6 pairs of solid elements, whose values rest on estimated surface energies, were 0.27 J/m² off (root mean square), but the 24 of a metal on a carbide, nitride or boride, mostly measured as liquid drops and then raised by 28% (the median by which the solid metals' calculated surface energies exceed their liquids' measured surface tensions), were 1.3 J/m² too high on average, and their differences hardly beat predicting none (1.15 against 1.26 J/m²). The work functions of 41 faces, nearly all of elements, were 0.31 eV off, and 0.11 eV too low on average. Works between other compounds, and the distance, are unchecked. About a fifth of the library was added after this comparison: most of its magnets, ordered alloys and semimetals, every crystal of over 24 atoms, and those with Pr, Nd or a noble gas.", "properties": {"work of separation": {"bar": "missed, with an error in a change of 1.18 J/m², against a bar of 0.45 and 1.44 for predicting no change", "least_change_taken_as_resolved": "1.45 J/m²"}, "contact potential": {"bar": "missed, with an error in a change of 0.41 eV, against a bar of 0.30 and 0.82 for predicting no change", "least_change_taken_as_resolved": "0.45 eV"}}}, "warnings": ["Only those faces of Ti₅Si₄ that have small cells were tried, so it may have one of lower energy.", "Nothing tests how far the two crystals would react in time, or whether this interface could be grown. Other faces, endings or oxygen contents can give very different values."], "substrate": {"formula": "Ti5Si4", "space_group": "P4_12_12", "lattice_lengths_A": [6.679, 6.679, 12.144], "face": "(001)", "cells_in_the_ending": 1, "outer_planes_before_relaxing": "Si, Ti at 0.4 Å, Ti at 0.8 Å, Ti at 1.2 Å (the cut goes through a plane of Si₂, and leaves it partly filled, with Si)", "on_the_relaxed_bare_face": "each element's outermost atom lies at a depth of 0.0 Å for Si and 0.7 Å for Ti", "bare_work_function_eV": 4.03}, "film": {"formula": "NbN", "space_group": "P-6m2", "lattice_lengths_A": [2.948, 2.948, 2.873], "face": "(10-10)", "cells_in_the_ending": 1, "outer_planes_before_relaxing": "N, Nb at 0.9 Å, N at 2.6 Å", "on_the_relaxed_bare_face": "each element's outermost atom lies at a depth of 0.0 Å for N and 0.6 Å for Nb", "note": "The lattice lengths are the unstrained crystal's, and the bare levels the strained film's.", "bare_work_function_eV": 5.45}, "fit": "5 cells of NbN(10-10) on 1 of Ti₅Si₄(001), with [1-21-6] along [100], in 44.6 Å² and 86 atoms; the film is strained by +4.0% and +1.3% in the plane and −1.3% along its normal", "values": {"work_of_separation_J_per_m2": 3.3, "shortest_distance_across_A": 1.72, "contact_potential_eV": 1.43}, "standard_errors": {}, "definitions": {"work_of_separation_J_per_m2": "The energy to part the interface into two relaxed slabs, with the film still strained.", "shortest_distance_across_A": "The shortest distance between an atom of the substrate and one of the film.", "contact_potential_eV": "The film's work function less the substrate's, on the bare faces that join."}, "search": ["the learned potential PET-MAD, with D3's dispersion, relaxed 96 placings of 3 pairs of endings, and has a work of separation of 3.73 J/m² for this one", "Ti₅Si₄ ends, before relaxing and in one cell of its face, in Si, Ti at 0.4 Å, Ti at 0.8 Å, Ti at 1.2 Å (the cut goes through a plane of Si₂, and leaves it partly filled, with Si)", "NbN ends, before relaxing and in one cell of its face, in N, Nb at 0.9 Å, N at 2.6 Å"], "other_endings": ["in the same DFT with Ti₅Si₄ ending in Ti, Si₂ at 0.5 Å, Ti₂ at 1.1 Å, Si₂ at 1.8 Å, which ranks 0.20 J/m² behind: contact potential +1.05 eV and work of separation 2.95 J/m², with a bare work function of 4.41 eV for Ti₅Si₄ and N–Si nearest across (its joined cell's furthest atom, of Ti, moved 0.45 Å)", "in the same DFT with Ti₅Si₄ ending in Ti, Ti at 0.4 Å, Si₂ at 0.9 Å, Ti₂ at 1.5 Å, which ranks 0.21 J/m² behind: contact potential +1.86 eV and work of separation 2.94 J/m², with a bare work function of 3.60 eV for Ti₅Si₄ and N–Si nearest across (its joined cell's furthest atom, of Ti, moved 0.72 Å)"], "bonding": "shortest distance across 1.72 Å (N–Si, the film's atom first); contacts within 1.17 times their covalent radii and 0.7 Å of both atoms' shortest: N–Si 2.2 per nm² at 1.72 Å, N–Ti 9.0 per nm² at 1.93–2.21 Å", "structure": {"cell_A": [[6.679, 0.0, 0.0], [0.0, 6.679, 0.0], [0.0, 0.0, 38.4]], "symbols": "Si Ti Ti Si Si Ti Ti Ti Si Si Ti Ti Si Si Ti Ti Ti Si Si Ti Ti Si Si Ti Ti Ti Si Si Ti Ti Si Si Ti Ti Ti Si Nb N Nb N Nb N Nb N Nb N Nb N Nb N Nb N Nb N Nb N Nb N Nb N Nb N Nb N Nb N Nb N Nb N Nb N Nb N Nb N Nb N Nb N Nb N Nb N Nb N", "substrate_atoms": 36, "positions_from_the_learned_potential_A": [[1.49, 5.89, 7.43], [6.58, 0.99, 7.74], [3.29, 4.31, 7.82], [1.99, 2.28, 8.33], [4.6, 6.37, 8.41], [6.67, 4.42, 8.95], [4.5, 2.22, 9.22], [2.33, 0.04, 9.78], [0.29, 2.02, 10.01], [4.3, 4.7, 10.16], [2.35, 3.31, 10.74], [5.67, 0.03, 10.8], [0.93, 5.3, 11.37], [3.66, 1.35, 11.53], [5.64, 3.32, 11.9], [1.14, 1.15, 12.3], [3.32, 5.65, 12.68], [1.33, 3.64, 13.06], [5.3, 0.95, 13.23], [0.03, 5.69, 13.8], [3.31, 2.35, 13.84], [4.74, 4.29, 14.35], [2.01, 0.29, 14.57], [0.05, 2.33, 14.9], [2.22, 4.49, 15.34], [4.38, 6.62, 15.67], [6.42, 4.69, 16.17], [2.35, 1.98, 16.23], [4.36, 3.3, 16.67], [1.16, 6.57, 17.01], [5.89, 1.32, 17.2], [3.16, 5.3, 17.63], [1.25, 3.47, 18.13], [5.55, 5.58, 18.54], [3.49, 1.04, 18.39], [5.47, 2.95, 18.77], [0.98, 1.63, 30.97], [5.66, 2.3, 30.22], [0.32, 2.97, 28.52], [4.99, 3.64, 27.66], [0.98, 1.63, 25.99], [5.66, 2.3, 25.15], [0.32, 2.96, 23.47], [4.98, 3.64, 22.67], [6.35, 4.31, 20.97], [5.63, 2.3, 20.37], [2.32, 5.64, 30.97], [0.32, 6.31, 30.22], [1.65, 0.3, 28.52], [6.33, 0.96, 27.66], [2.32, 5.64, 25.99], [0.32, 6.31, 25.15], [1.65, 0.29, 23.45], [6.35, 0.96, 22.65], [0.99, 1.6, 20.9], [0.22, 6.27, 20.11], [3.65, 2.97, 30.97], [1.65, 3.63, 30.22], [2.99, 4.3, 28.52], [0.98, 4.97, 27.66], [3.66, 2.97, 25.99], [1.65, 3.64, 25.15], [2.99, 4.31, 23.46], [1.01, 4.98, 22.62], [2.32, 5.62, 20.82], [1.65, 3.59, 20.12], [4.99, 0.3, 30.97], [2.99, 0.96, 30.22], [4.32, 1.63, 28.52], [2.32, 2.3, 27.66], [4.99, 0.3, 25.99], [2.99, 0.97, 25.15], [4.32, 1.63, 23.48], [2.3, 2.3, 22.62], [3.63, 2.98, 20.96], [3.0, 0.98, 20.25], [6.32, 4.3, 30.97], [4.32, 4.97, 30.22], [5.66, 5.64, 28.52], [3.65, 6.31, 27.66], [6.33, 4.3, 25.99], [4.32, 4.98, 25.15], [5.66, 5.64, 23.49], [3.64, 6.3, 22.64], [4.99, 0.27, 20.99], [4.41, 5.0, 20.26]], "relaxed_positions_A": [[1.49, 5.89, 7.43], [6.58, 0.99, 7.74], [3.29, 4.31, 7.82], [1.99, 2.28, 8.33], [4.6, 6.37, 8.41], [6.67, 4.42, 8.95], [4.5, 2.22, 9.22], [2.33, 0.04, 9.78], [0.29, 2.02, 10.01], [4.3, 4.7, 10.16], [2.35, 3.31, 10.74], [5.67, 0.03, 10.8], [0.93, 5.3, 11.37], [3.66, 1.35, 11.53], [5.64, 3.32, 11.9], [1.14, 1.15, 12.3], [3.32, 5.65, 12.68], [1.33, 3.64, 13.06], [5.3, 0.95, 13.23], [0.03, 5.68, 13.8], [3.31, 2.35, 13.86], [4.74, 4.29, 14.38], [2.01, 0.3, 14.56], [0.04, 2.33, 14.91], [2.22, 4.48, 15.33], [4.36, 6.62, 15.68], [6.4, 4.67, 16.17], [2.34, 1.98, 16.25], [4.38, 3.26, 16.71], [1.13, 6.55, 16.95], [5.85, 1.26, 17.27], [3.16, 5.3, 17.63], [1.26, 3.54, 18.18], [5.55, 5.58, 18.59], [3.44, 1.01, 18.42], [5.5, 2.96, 18.82], [0.97, 1.64, 31.0], [5.65, 2.31, 30.26], [0.31, 2.98, 28.56], [4.98, 3.65, 27.7], [0.98, 1.64, 26.03], [5.65, 2.32, 25.19], [0.31, 2.97, 23.51], [4.97, 3.65, 22.7], [6.34, 4.33, 21.03], [5.62, 2.32, 20.41], [2.31, 5.65, 31.0], [0.31, 6.32, 30.26], [1.64, 0.31, 28.56], [6.32, 0.98, 27.7], [2.31, 5.65, 26.03], [0.31, 6.32, 25.19], [1.65, 0.3, 23.49], [6.34, 0.98, 22.68], [0.97, 1.62, 20.94], [0.2, 6.27, 20.21], [3.64, 2.98, 31.0], [1.64, 3.65, 30.26], [2.98, 4.32, 28.56], [0.97, 4.98, 27.7], [3.65, 2.98, 26.03], [1.64, 3.65, 25.19], [2.97, 4.33, 23.5], [1.0, 4.99, 22.65], [2.31, 5.64, 20.87], [1.65, 3.61, 20.17], [4.98, 0.31, 31.0], [2.98, 0.97, 30.26], [4.31, 1.64, 28.56], [2.31, 2.31, 27.7], [4.98, 0.31, 26.03], [2.98, 0.98, 25.19], [4.31, 1.65, 23.52], [2.3, 2.32, 22.65], [3.62, 2.99, 21.0], [2.97, 0.99, 20.29], [6.32, 4.32, 31.0], [4.32, 4.98, 30.26], [5.65, 5.65, 28.56], [3.65, 6.32, 27.7], [6.32, 4.32, 26.03], [4.31, 4.99, 25.19], [5.65, 5.65, 23.53], [3.62, 6.31, 22.67], [4.97, 0.29, 21.02], [4.4, 5.02, 20.32]], "largest_force_eV_per_A": 0.026}, "run_times": ["structure search with the learned potential PET-MAD and D3 (86 atoms): 287 s on 16 vCPUs (AMD EPYC).", "r²SCAN+rVV10 relaxation of a slab in our DFT code, 7 runs (36 to 86 atoms): 49 to 301 s each on 16 vCPUs (AMD EPYC).", "r²SCAN+rVV10 single point of a slab in our DFT code, 7 runs (36 to 86 atoms): 25 to 153 s each on 16 vCPUs (AMD EPYC, Intel Xeon)."]}